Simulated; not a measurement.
{"formula": "In7Ga5", "space_group": "Pmm2", "property": "electric field gradients and quadrupole couplings", "method": {"name": "r²SCAN", "program": "dft", "known_error": "In our tests on 74 crystals, 83 quadrupole couplings of various elements lay typically 10% from the measured ones, and within 25% four times in five, though small ones can be far off."}, "notes": ["Spin–orbit coupling is left out, which can move the gradients at and beside In. In our tests it moved some heavy elements' by next to nothing, and Bi's in Bi₂Se₃ by over half."], "caution": "Some of these results are doubtful; see the notes after them.", "values": {"sites": null}, "structure": {"cell": {"a": 3.284, "b": 9.692, "c": 8.629}, "sites": [["In", "1a", 0, 0, 0], ["In", "1a", 0, 0, 0.4147], ["In", "1d", 0.5, 0.5, 0.1839], ["In", "2g", 0, 0.3391, 0.4689], ["In", "2h", 0.5, 0.1637, 0.7174], ["Ga", "1d", 0.5, 0.5, 0.7472], ["Ga", "2g", 0, 0.3317, 0.9507], ["Ga", "2h", 0.5, 0.1966, 0.198]], "relaxed_in": "r²SCAN", "starting_structure": "a calculated one from the Alexandria database"}, "ground_state": {"method": "r²SCAN", "program": "dft", "energy_above_hull_meV_per_atom": 85, "magnetic_order": "none"}, "notes_on_the_results": {"notes": ["The gradients are for atoms at rest. Vzz is the tensor's principal value of largest size, in 10²¹ V/m², and η its asymmetry. C_Q is the size of eQVzz/h, for ⁶⁹Ga, which has spin 3/2 and Q = +171 mb (Stone, IAEA, INDC(NDS)-0833, 2021). A site's number counts its element's sites in the structure's order. None is given as a value, since a gradient at Ga didn't settle.", "The gradient at Ga1 didn't settle, since its Vzz of about +0.68 changes by 0.21 on a coarser mesh of k-points.", "The gradient at Ga2 didn't settle, since its Vzz of about −1.44 changes by 0.54 on a coarser mesh of k-points.", "At Ga3, Vzz = +1.54 along a (towards a neighbouring Ga) and η = 0.27, so ⁶⁹Ga has C_Q = 6.35 MHz and its NQR line at 3.21 MHz. A coarser mesh of k-points changes it by 15%.", "By Löwdin's projections, Ga3's p orbital along the axis of Vzz holds 0.57 electrons, and the two across it 0.61 each on average. These counts move charge from anions to cations, so they compare only between sites with like neighbours, and to about 0.03 electron. In our tests an imbalance of under 0.2 electron followed the gradient poorly.", "Vzz at other sites: In1 +1.08, In2 +1.82, In3 −3.96, In4 −1.85, In5 −0.79. Vzz at In1, In4 and In5 is unsure, since it changes much with the k-points.", "At another element's site that isn't called unsure, a coarser mesh of k-points may change the gradient by up to a quarter, or by 0.04 × 10²¹ V/m² where it is small."]}, "run_times": {"this_property": ["r²SCAN single point with electric field gradients, 2 runs (12 atoms): 21 s (360 k-points) and 28 s (700 k-points) on 16 vCPUs (AMD EPYC).", "r²SCAN single point (12 atoms, 320 k-points): 26 s on 16 vCPUs (AMD EPYC).", "Together these used 20 vCPU-minutes."]}}